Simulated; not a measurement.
{"series": "infrared bands: dissociative adsorption, as the site changes (reaction: SiH₃Cl(g) → SiH₂Cl* + H*; crystal: Si; face: (001)-2×1; cover of the other sites: none; site's atoms: Si and Ge)", "what_changes": "the site", "about": "These values are gathered from the members' own records, and the series may have further members that aren't given here. A pair of members is compared in the methods that have both. The methods disagree on it if two put it in opposite orders, each by more than any stated margin, and it's otherwise too close to tell if one is within that margin. Signs are counted likewise. A percentage is null where the mean size is within the margin. Agreement between methods doesn't show that they're right.", "quantities": [{"quantity": "the harmonic wavenumber of the mean M–H stretch of MH₂, after the step, in cm⁻¹", "methods_and_checks": ["Plane-wave PAW DFT on slabs in VASP 6.6.1, with each method's force constants at its own minimum, for the atoms around the named group alone. In the quantity's name, M stands for an added group's central atom, A for one of the face's own atoms other than C, N, O or a chalcogen, and Hal for a halogen. A mean is over r²SCAN+rVV10's modes of that motion, by our code's assignment, whatever their phase or intensity, so neither it nor a highest mode need be where a member's band peaks. The other methods' modes are matched to those. Anharmonicity, which these values lack, lowers a stretch of H by about 4%, or more if it's hydrogen-bonded. Against 31 measured bands of groups on semiconductors, r²SCAN+rVV10's wavenumbers (with anharmonicity for stretches of H, and otherwise harmonic) are a median 0.6% off, or 12 cm⁻¹, with 12 too high. 30 are within 6%, and the worst is 7% off. Of 23 differences of 20 cm⁻¹ or more between like bands, 23 have the right sign, and their median error is 30%. That passed our marks, which were a median of 2.5%, nine in ten within 6%, four signs in five, and differences to 50%."], "members": [{"member": "at neighbouring atoms of two dimers in one row (bare Si and bare Ge)", "note": "Here it's the mean Si–H stretch of SiH₂ on Cl and Ge. Its own record lists a doubt.", "r²SCAN+rVV10": 2220.0, "rev-vdW-DF2": 2144.0, "PBEsol": 2150.0}, {"member": "at the two atoms of one dimer (bare Si and bare Ge)", "note": "Here it's the mean Si–H stretch of SiH₂ on Cl and Ge.", "r²SCAN+rVV10": 2214.0, "rev-vdW-DF2": 2137.0, "PBEsol": 2153.0}], "agreement": {"margin": 10.0, "all methods": {"on_each_member's_sign": {"agree": 2, "disagree": 0}, "on_each_pair's_order": {"agree": 0, "disagree": 0, "too_close_to_tell": 1}}, "rev-vdW-DF2 against r²SCAN+rVV10": {"on_each_member's_sign": {"agree": 2, "disagree": 0}, "on_each_pair's_order": {"agree": 0, "disagree": 0, "too_close_to_tell": 1}, "mean_difference": -76.5, "mean_absolute_difference_as_percent_of_the_mean_size": 3.5, "mean_absolute_difference_in_changes_between_members_as_percent_of_their_mean_size": null}, "PBEsol against r²SCAN+rVV10": {"on_each_member's_sign": {"agree": 2, "disagree": 0}, "on_each_pair's_order": {"agree": 0, "disagree": 0, "too_close_to_tell": 1}, "mean_difference": -65.5, "mean_absolute_difference_as_percent_of_the_mean_size": 3.0, "mean_absolute_difference_in_changes_between_members_as_percent_of_their_mean_size": null}}}, {"quantity": "the harmonic wavenumber of the mean A–H stretch of AH, after the step, in cm⁻¹", "methods_and_checks": ["Plane-wave PAW DFT on slabs in VASP 6.6.1, with each method's force constants at its own minimum, for the atoms around the named group alone. In the quantity's name, M stands for an added group's central atom, A for one of the face's own atoms other than C, N, O or a chalcogen, and Hal for a halogen. A mean is over r²SCAN+rVV10's modes of that motion, by our code's assignment, whatever their phase or intensity, so neither it nor a highest mode need be where a member's band peaks. The other methods' modes are matched to those. Anharmonicity, which these values lack, lowers a stretch of H by about 4%, or more if it's hydrogen-bonded. Against 31 measured bands of groups on semiconductors, r²SCAN+rVV10's wavenumbers (with anharmonicity for stretches of H, and otherwise harmonic) are a median 0.6% off, or 12 cm⁻¹, with 12 too high. 30 are within 6%, and the worst is 7% off. Of 23 differences of 20 cm⁻¹ or more between like bands, 23 have the right sign, and their median error is 30%. That passed our marks, which were a median of 2.5%, nine in ten within 6%, four signs in five, and differences to 50%."], "members": [{"member": "at neighbouring atoms of two dimers in one row (bare Si and bare Ge)", "note": "Here it's the mean Si–H stretch of SiH on three Si. Its own record lists a doubt.", "r²SCAN+rVV10": 2152.0, "rev-vdW-DF2": 2071.0, "PBEsol": 2085.0}, {"member": "at the two atoms of one dimer (bare Si and bare Ge)", "note": "Here it's the mean Si–H stretch of SiH on Ge and two Si.", "r²SCAN+rVV10": 2163.0, "rev-vdW-DF2": 2080.0, "PBEsol": 2094.0}], "agreement": {"margin": 10.0, "all methods": {"on_each_member's_sign": {"agree": 2, "disagree": 0}, "on_each_pair's_order": {"agree": 0, "disagree": 0, "too_close_to_tell": 1}}, "rev-vdW-DF2 against r²SCAN+rVV10": {"on_each_member's_sign": {"agree": 2, "disagree": 0}, "on_each_pair's_order": {"agree": 0, "disagree": 0, "too_close_to_tell": 1}, "mean_difference": -82.0, "mean_absolute_difference_as_percent_of_the_mean_size": 3.8, "mean_absolute_difference_in_changes_between_members_as_percent_of_their_mean_size": 18.2}, "PBEsol against r²SCAN+rVV10": {"on_each_member's_sign": {"agree": 2, "disagree": 0}, "on_each_pair's_order": {"agree": 0, "disagree": 0, "too_close_to_tell": 1}, "mean_difference": -68.0, "mean_absolute_difference_as_percent_of_the_mean_size": 3.2, "mean_absolute_difference_in_changes_between_members_as_percent_of_their_mean_size": 18.2}}}, {"quantity": "the harmonic wavenumber of the mean scissor of MH₂, after the step, in cm⁻¹", "methods_and_checks": ["Plane-wave PAW DFT on slabs in VASP 6.6.1, with each method's force constants at its own minimum, for the atoms around the named group alone. In the quantity's name, M stands for an added group's central atom, A for one of the face's own atoms other than C, N, O or a chalcogen, and Hal for a halogen. A mean is over r²SCAN+rVV10's modes of that motion, by our code's assignment, whatever their phase or intensity, so neither it nor a highest mode need be where a member's band peaks. The other methods' modes are matched to those. Anharmonicity, which these values lack, lowers a stretch of H by about 4%, or more if it's hydrogen-bonded. Against 31 measured bands of groups on semiconductors, r²SCAN+rVV10's wavenumbers (with anharmonicity for stretches of H, and otherwise harmonic) are a median 0.6% off, or 12 cm⁻¹, with 12 too high. 30 are within 6%, and the worst is 7% off. Of 23 differences of 20 cm⁻¹ or more between like bands, 23 have the right sign, and their median error is 30%. That passed our marks, which were a median of 2.5%, nine in ten within 6%, four signs in five, and differences to 50%."], "members": [{"member": "at neighbouring atoms of two dimers in one row (bare Si and bare Ge)", "note": "Here it's the mean scissor of SiH₂ on Cl and Ge. Its own record lists a doubt.", "r²SCAN+rVV10": 930.0, "rev-vdW-DF2": 897.0, "PBEsol": 880.0}, {"member": "at the two atoms of one dimer (bare Si and bare Ge)", "note": "Here it's the mean scissor of SiH₂ on Cl and Ge.", "r²SCAN+rVV10": 927.0, "rev-vdW-DF2": 894.0, "PBEsol": 878.0}], "agreement": {"margin": 10.0, "all methods": {"on_each_member's_sign": {"agree": 2, "disagree": 0}, "on_each_pair's_order": {"agree": 0, "disagree": 0, "too_close_to_tell": 1}}, "rev-vdW-DF2 against r²SCAN+rVV10": {"on_each_member's_sign": {"agree": 2, "disagree": 0}, "on_each_pair's_order": {"agree": 0, "disagree": 0, "too_close_to_tell": 1}, "mean_difference": -33.0, "mean_absolute_difference_as_percent_of_the_mean_size": 3.6, "mean_absolute_difference_in_changes_between_members_as_percent_of_their_mean_size": null}, "PBEsol against r²SCAN+rVV10": {"on_each_member's_sign": {"agree": 2, "disagree": 0}, "on_each_pair's_order": {"agree": 0, "disagree": 0, "too_close_to_tell": 1}, "mean_difference": -49.5, "mean_absolute_difference_as_percent_of_the_mean_size": 5.3, "mean_absolute_difference_in_changes_between_members_as_percent_of_their_mean_size": null}}}, {"quantity": "the harmonic wavenumber of the highest heavy-atom stretch of Hal on M, after the step, in cm⁻¹", "methods_and_checks": ["Plane-wave PAW DFT on slabs in VASP 6.6.1, with each method's force constants at its own minimum, for the atoms around the named group alone. In the quantity's name, M stands for an added group's central atom, A for one of the face's own atoms other than C, N, O or a chalcogen, and Hal for a halogen. A mean is over r²SCAN+rVV10's modes of that motion, by our code's assignment, whatever their phase or intensity, so neither it nor a highest mode need be where a member's band peaks. The other methods' modes are matched to those. Anharmonicity, which these values lack, lowers a stretch of H by about 4%, or more if it's hydrogen-bonded. Against 31 measured bands of groups on semiconductors, r²SCAN+rVV10's wavenumbers (with anharmonicity for stretches of H, and otherwise harmonic) are a median 0.6% off, or 12 cm⁻¹, with 12 too high. 30 are within 6%, and the worst is 7% off. Of 23 differences of 20 cm⁻¹ or more between like bands, 23 have the right sign, and their median error is 30%. That passed our marks, which were a median of 2.5%, nine in ten within 6%, four signs in five, and differences to 50%."], "members": [{"member": "at neighbouring atoms of two dimers in one row (bare Si and bare Ge)", "note": "Here it's the highest heavy-atom stretch of Cl on Si. Its own record lists a doubt.", "r²SCAN+rVV10": 535.0, "rev-vdW-DF2": 509.0, "PBEsol": 527.0}, {"member": "at the two atoms of one dimer (bare Si and bare Ge)", "note": "Here it's the highest heavy-atom stretch of Cl on Si.", "r²SCAN+rVV10": 522.0, "rev-vdW-DF2": 495.0, "PBEsol": 510.0}], "agreement": {"margin": 10.0, "all methods": {"on_each_member's_sign": {"agree": 2, "disagree": 0}, "on_each_pair's_order": {"agree": 1, "disagree": 0}}, "rev-vdW-DF2 against r²SCAN+rVV10": {"on_each_member's_sign": {"agree": 2, "disagree": 0}, "on_each_pair's_order": {"agree": 1, "disagree": 0}, "mean_difference": -26.5, "mean_absolute_difference_as_percent_of_the_mean_size": 5.0, "mean_absolute_difference_in_changes_between_members_as_percent_of_their_mean_size": 7.7}, "PBEsol against r²SCAN+rVV10": {"on_each_member's_sign": {"agree": 2, "disagree": 0}, "on_each_pair's_order": {"agree": 1, "disagree": 0}, "mean_difference": -10.0, "mean_absolute_difference_as_percent_of_the_mean_size": 1.9, "mean_absolute_difference_in_changes_between_members_as_percent_of_their_mean_size": 30.8}}}]}